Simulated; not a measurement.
{"formula": "C7H3NO4Zn", "space_group": "Pna2_1", "property": "refractive index and optical absorption", "method": {"name": "r²SCAN+rVV10 by independent particles, moved to HSE06's gap, without excitons, local fields, phonons or spin–orbit coupling", "program": "dft", "known_error": "In our tests on 54 crystals with direct gaps over 1.2 eV, it missed the refractive index measured below the gap by 3% on average, while Abbe numbers were about a quarter too high, and absorption near the edge was often only half the measured."}, "notes": ["Local fields, which are strong in a molecule or a molecular ion, would lower the index most along its bonds, and can halve the birefringence, though they hardly changed a carbonate's.", "The remaining notes are on the crystal's structure and ground state.", "The gap in r²SCAN+rVV10 is typically 20 to 30% too narrow, by our tests."], "values": {"refractive_index_at_long_wavelengths": 1.74, "electronic_permittivity": 3.04, "refractive_index_at_589_nm": 1.78, "refractive_index_at_589_nm_by_polarisation": {"along a": 1.64, "along b": 1.82, "along c": 1.87}, "birefringence_at_long_wavelengths": 0.202, "birefringence_at_589_nm": 0.226, "abbe_number": 29, "onset_of_direct_absorption_at_1_per_μm_eV": 4.64, "onset_above_band_gap_eV": 0.0, "onset_of_direct_absorption_at_10_per_μm_eV": 5.0, "direct_absorption_at_589_nm_per_μm": 0, "efficiency_of_an_ideal_solar_cell_0.5_μm_thick_by_direct_absorption_percent": 0.0}, "structure": {"cell": {"a": 8.12, "b": 6.604, "c": 12.864}, "sites": [["Zn", "4a", 0.1622, 0.0614, 0], ["C", "4a", 0.0305, 0.3077, 0.4632], ["C", "4a", 0.0748, 0.3855, 0.2783], ["C", "4a", 0.0879, 0.2416, 0.357], ["C", "4a", 0.1083, 0.3309, 0.1768], ["C", "4a", 0.1478, 0.049, 0.3311], ["C", "4a", 0.1816, 0.8904, 0.4114], ["C", "4a", 0.1809, 0.008, 0.2272], ["O", "4a", 0.0971, 0.8853, 0.4925], ["O", "4a", 0.1007, 0.7692, 0.9978], ["O", "4a", 0.1029, 0.45, 0.5074], ["O", "4a", 0.2001, 0.2694, 0.8917], ["N", "4a", 0.1567, 0.1431, 0.1514], ["H", "4a", 0.0336, 0.5377, 0.2962], ["H", "4a", 0.0922, 0.437, 0.1134], ["H", "4a", 0.2264, 0.8604, 0.2038]], "relaxed_in": "r²SCAN+rVV10", "starting_structure": "a measured one from the Crystallography Open Database"}, "ground_state": {"method": "r²SCAN+rVV10", "program": "dft", "energy_above_hull_meV_per_atom": 210, "magnetic_order": "none"}, "notes_on_the_results": {"notes": ["Every transition is moved up by 1.29 eV, which makes the least direct gap 4.64 eV, as in HSE06. That is also its band gap.", "The transition across r²SCAN+rVV10's least direct gap, at Γ, is weak: its Kane energy 2|p|²/m is 0.03 eV, as a mean over polarisations (0.08 along a, 0.00 along b and 0.00 along c). The first transition at that point whose mean Kane energy is 1 eV or more lies 0.96 eV higher.", "The polarisations' onsets lie close together: their spread, from where one reaches 1 per μm to where all do, is 0.03 eV.", "Up to 12 eV, the mean ε₂, smoothed by 0.1 eV, has peaks of 4.1 at 6.1 eV and 2.5 at 8.5 eV.", "The onsets share the error of HSE06's gap. In our tests on crystals other than halides to which it gave 4 to 6 eV, HSE06 missed 14 measured band gaps by 0.4 eV on average, nearly always too narrow, and 28 edges of absorption by as much, either way."]}, "run_times": {"this_property": ["HSE06 single point with band energies (64 atoms, 8 k-points, bands at 6 k-points): 80 s on 16 vCPUs (AMD EPYC).", "r²SCAN+rVV10 single point with independent-particle optics (64 atoms, 36 k-points, 18-point k-mesh for the optics, 306 bands, k·p interpolation between the k-points): 60 s on 16 vCPUs (AMD EPYC).", "r²SCAN+rVV10 single point with independent-particle optics (64 atoms, 36 k-points, 1 k-point for the optics, 92 empty bands): 47 s on 16 vCPUs (AMD EPYC).", "Together these used 50 vCPU-minutes."]}}